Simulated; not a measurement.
{"formula": "PdInTe", "space_group": "F-43m", "property": "orbital make-up of the electronic states", "method": {"name": "r²SCAN, with Löwdin's projections of the states", "program": "our DFT code", "known_error": "In our tests on 61 crystals, our DFT code and VASP agreed within 0.05 eV on a centre and 1 point on a share nine times in ten, but another choice of orbitals often changes a share by 10 to 60% of itself, and typically moves a centre by 0.1 eV, or by 0.3 for an early metal's d and 0.7 for a metal's p."}, "notes": ["Our DFT code projects the states on free atoms' orbitals, made orthogonal by Löwdin's method, and our own script averages over energy, so counts and shares are approximate.", "A shell's centre is the mean energy of the middle 80% of its filled states, over all its element's atoms, and its marks are the means around their 10% and 90% points. Its count includes its share of the bonds, so a formally empty shell has one too.", "Energies are from the Fermi level, and states are counted down to −12 eV, or −17 for In 5s, In 5p, Te 5s and Te 5p. A shell may have gaps between its marks, so its centre is a mean and needn't be a level. Weight in a distant band can pull a mark far out, and the centre too.", "Densities of states are of both spins, and are converged to about 5%, except beside narrow peaks and in dips. Those at the Fermi level are averaged over about 0.1 eV, so beside a steep edge they take in its tail.", "The rest of the states lies in shells that aren't named, such as most elements' outer s, or in no orbital, as between the atoms. Most metals' empty p shells aren't projected on, so their neighbours' counts and shares take in part of that weight.", "These states are calculated without spin–orbit coupling, which would split In 5p and Te 5p."], "structure": {"cell": {"a": 6.601}, "sites": [["Pd", "4a", 0, 0, 0], ["In", "4c", 0.25, 0.25, 0.25], ["Te", "4d", 0.75, 0.75, 0.75]], "relaxed_in": "r²SCAN", "starting_structure": "a calculated one from the Alexandria database"}, "values": {"filled_shells": {"Pd 4d": {"electrons_per_atom": 9.3, "centre_eV": -3.2, "lower_mark_eV": -4.8, "upper_mark_eV": -1.7}, "In 5s": {"electrons_per_atom": 1.4, "centre_eV": -5.17, "lower_mark_eV": -7.4, "upper_mark_eV": -0.6}, "In 5p": {"electrons_per_atom": 1.6, "centre_eV": null, "lower_mark_eV": null, "upper_mark_eV": -1.0}, "Te 5s": {"electrons_per_atom": 1.7, "centre_eV": -11.84, "lower_mark_eV": -12.7, "upper_mark_eV": -5.4}, "Te 5p": {"electrons_per_atom": 4.1, "centre_eV": -3.79, "lower_mark_eV": -6.6, "upper_mark_eV": -0.8}}, "states_at_the_fermi_level_per_eV_per_atom": 0.45, "mean_states_per_eV_per_atom_in_ranges_from_the_fermi_level": {"−1.5 to 0 eV": 0.45, "−0.3 to 0 eV": 0.56, "0 to 0.3 eV": 0.41, "0 to 1.5 eV": 0.3}, "shares_at_the_fermi_level_percent": {"Te 5p": 31, "Pd 4d": 21, "In 5s": 20, "In 5p": 17, "Te 5s": 7, "the rest": 4}, "states_at_the_fermi_level_per_eV_per_atom_of_its_element": {"Pd 4d": 0.29, "In 5s": 0.27, "In 5p": 0.24, "Te 5s": 0.09, "Te 5p": 0.42}}, "ground_state": {"method": "r²SCAN", "program": "our DFT code", "energy_above_hull_meV_per_atom": 140, "magnetic_order": "none"}, "notes_on_the_results": {"notes": ["Part of In 5p lies far down, among the s bands, which pull its lower mark down to −11.3 eV, and can pull its centre too, which comes out at −4.23 eV, so neither is given as a value.", "Within 1.5 eV of the Fermi level the density of states, per eV and atom and averaged over about 0.1 eV, is highest (0.61) at −0.25 eV. Unaveraged, it is under 0.002, as in a gap or a very light band, from about +0.86 to +1.06 eV."]}, "run_times": {"this_property": ["Our DFT code, r²SCAN single point with density of states (3 atoms, 9×9×9 k-mesh, 17×17×17 k-mesh for the density of states): 25 s on 4 vCPUs (Intel Xeon)."]}}